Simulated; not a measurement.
{"series": "W adatoms at a close-packed step of metals' bcc (110) faces", "what_changes": "the substrate's metal", "about": "These values are gathered from the members' own records, and the series may have further members that aren't given here. A pair of members is compared in the methods that have both. The methods disagree on it if two put it in opposite orders, each by more than any stated margin, and it's otherwise too close to tell if one is within that margin. Signs are counted likewise. A percentage is null where the mean size is within the margin. Agreement between methods doesn't show that they're right.", "quantities": [{"quantity": "barrier for hopping along the step's foot, in eV", "methods_and_checks": ["Plane-wave PAW in the DFT code. Sites and paths were searched on a learned potential that was corrected to each member's first method, and were converged in every semilocal one, while any hybrid's values are single points. The steps lie only four to six rows apart, and wider terraces weren't tried. That, the slab's thinness and its k-mesh can each move a small value by a large part of itself. A barrier for hopping is the highest saddle on the lowest route that was found from the adatom's lowest site to a copy of it, less that site's energy. Against 5 measured barriers along steps, r²SCAN+rVV10's median error is 35% (0.27 eV), and against 10 measured Ehrlich–Schwoebel barriers it is 0.15 eV (120% of their mean size), with 0.68 eV the worst. PBEsol's are 39% and 136%, and RPBE's 30% and 98%. Always guessing the median measured value would err by 18% and 0.05 eV (44%), so both miss our marks. It was noticed afterwards that one measured descent probably counts from a trap at the step's brink. Counted so, r²SCAN+rVV10's median error falls to 0.10 eV (85%), which still misses. Real steps have kinks, at which descent can be easier."], "members": [{"member": "V(110)", "note": "Its own record lists a doubt, and the adatom is only metastable on the surface.", "PBEsol": 0.325}, {"member": "Fe(110)", "RPBE": 0.283, "r²SCAN+rVV10": 0.317}, {"member": "Nb(110)", "note": "Its own record lists a doubt, and the adatom is only metastable on the surface.", "PBEsol": 0.509, "r²SCAN+rVV10": 0.487, "RPBE": 0.49}, {"member": "Mo(110)", "note": "Its own record lists a doubt.", "r²SCAN+rVV10": 0.752, "PBEsol": 0.733, "RPBE": 0.706}, {"member": "Ta(110)", "note": "Its own record lists a doubt.", "PBEsol": 0.682, "r²SCAN+rVV10": 0.694, "RPBE": 0.663}, {"member": "W(110)", "note": "Its own record lists a doubt.", "r²SCAN+rVV10": 0.922, "PBEsol": 0.885, "RPBE": 0.849}]}, {"quantity": "Ehrlich–Schwoebel barrier, by a hop, in eV", "methods_and_checks": ["Plane-wave PAW in the DFT code. Sites and paths were searched on a learned potential that was corrected to each member's first method, and were converged in every semilocal one, while any hybrid's values are single points. The steps lie only four to six rows apart, and wider terraces weren't tried. That, the slab's thinness and its k-mesh can each move a small value by a large part of itself. An Ehrlich–Schwoebel barrier is the descent's saddle less that of the terrace's hop. Against 5 measured barriers along steps, r²SCAN+rVV10's median error is 35% (0.27 eV), and against 10 measured Ehrlich–Schwoebel barriers it is 0.15 eV (120% of their mean size), with 0.68 eV the worst. PBEsol's are 39% and 136%, and RPBE's 30% and 98%. Always guessing the median measured value would err by 18% and 0.05 eV (44%), so both miss our marks. It was noticed afterwards that one measured descent probably counts from a trap at the step's brink. Counted so, r²SCAN+rVV10's median error falls to 0.10 eV (85%), which still misses. Real steps have kinks, at which descent can be easier."], "members": [{"member": "V(110)", "note": "Its own record lists a doubt, and the adatom is only metastable on the surface.", "r²SCAN+rVV10": 2.154, "RPBE": 1.578}, {"member": "Fe(110)", "RPBE": 1.531, "r²SCAN+rVV10": 1.796}, {"member": "Nb(110)", "note": "Its own record lists a doubt, and the adatom is only metastable on the surface."}, {"member": "Mo(110)", "note": "Its own record lists a doubt.", "r²SCAN+rVV10": 1.619, "PBEsol": 1.526, "RPBE": 1.413}, {"member": "Ta(110)", "note": "Its own record lists a doubt."}, {"member": "W(110)", "note": "Its own record lists a doubt.", "r²SCAN+rVV10": 1.813, "PBEsol": 1.74, "RPBE": 1.603}]}, {"quantity": "Ehrlich–Schwoebel barrier, by exchange, in eV", "methods_and_checks": ["Plane-wave PAW in the DFT code. Sites and paths were searched on a learned potential that was corrected to each member's first method, and were converged in every semilocal one, while any hybrid's values are single points. The steps lie only four to six rows apart, and wider terraces weren't tried. That, the slab's thinness and its k-mesh can each move a small value by a large part of itself. An Ehrlich–Schwoebel barrier is the descent's saddle less that of the terrace's hop. Against 5 measured barriers along steps, r²SCAN+rVV10's median error is 35% (0.27 eV), and against 10 measured Ehrlich–Schwoebel barriers it is 0.15 eV (120% of their mean size), with 0.68 eV the worst. PBEsol's are 39% and 136%, and RPBE's 30% and 98%. Always guessing the median measured value would err by 18% and 0.05 eV (44%), so both miss our marks. It was noticed afterwards that one measured descent probably counts from a trap at the step's brink. Counted so, r²SCAN+rVV10's median error falls to 0.10 eV (85%), which still misses. Real steps have kinks, at which descent can be easier."], "members": [{"member": "V(110)", "note": "Its own record lists a doubt, and the adatom is only metastable on the surface.", "RPBE": -0.207}, {"member": "Fe(110)", "RPBE": 0.37, "r²SCAN+rVV10": 0.471}, {"member": "Nb(110)", "note": "Its own record lists a doubt, and the adatom is only metastable on the surface."}, {"member": "Mo(110)", "note": "Its own record lists a doubt.", "r²SCAN+rVV10": 0.389, "PBEsol": 0.273, "RPBE": 0.371}, {"member": "Ta(110)", "note": "Its own record lists a doubt."}, {"member": "W(110)", "note": "Its own record lists a doubt.", "r²SCAN+rVV10": 0.842, "PBEsol": 0.688, "RPBE": 0.763}]}, {"quantity": "energy at the step's foot, from the terrace, in eV", "methods_and_checks": ["Plane-wave PAW in the DFT code. Sites and paths were searched on a learned potential that was corrected to each member's first method, and were converged in every semilocal one, while any hybrid's values are single points. The steps lie only four to six rows apart, and wider terraces weren't tried. That, the slab's thinness and its k-mesh can each move a small value by a large part of itself. It is negative where the step's foot binds the adatom more strongly than the terrace does. It wasn't checked against measurements."], "members": [{"member": "V(110)", "note": "Its own record lists a doubt, and the adatom is only metastable on the surface.", "r²SCAN+rVV10": -0.81, "RPBE": -0.991}, {"member": "Fe(110)", "RPBE": -0.596, "r²SCAN+rVV10": -0.575}, {"member": "Nb(110)", "note": "Its own record lists a doubt, and the adatom is only metastable on the surface."}, {"member": "Mo(110)", "note": "Its own record lists a doubt.", "r²SCAN+rVV10": -0.701, "PBEsol": -0.735, "RPBE": -0.552}, {"member": "Ta(110)", "note": "Its own record lists a doubt."}, {"member": "W(110)", "note": "Its own record lists a doubt.", "r²SCAN+rVV10": -0.594, "PBEsol": -0.618, "RPBE": -0.431}]}, {"quantity": "adsorption energy at the step's foot, in eV", "methods_and_checks": ["Plane-wave PAW in the DFT code. Sites and paths were searched on a learned potential that was corrected to each member's first method, and were converged in every semilocal one, while any hybrid's values are single points. The steps lie only four to six rows apart, and wider terraces weren't tried. That, the slab's thinness and its k-mesh can each move a small value by a large part of itself. An adsorption energy is from the clean slab and the free atom, and is negative where the atom binds. Against 26 measured adsorption energies of metal atoms, nearly all on metals, r²SCAN+rVV10's median error is 26% (0.53 eV; always guessing the measured median gives 15%), and it binds too strongly in 21. That misses our mark of 10%."], "members": [{"member": "V(110)", "note": "Its own record lists a doubt, and the adatom is only metastable on the surface.", "PBEsol": -8.269, "r²SCAN+rVV10": -7.023, "RPBE": -6.84}, {"member": "Fe(110)", "RPBE": -6.501, "r²SCAN+rVV10": -6.586}, {"member": "Nb(110)", "note": "Its own record lists a doubt, and the adatom is only metastable on the surface.", "PBEsol": -7.84, "r²SCAN+rVV10": -6.966, "RPBE": -6.49}, {"member": "Mo(110)", "note": "Its own record lists a doubt.", "r²SCAN+rVV10": -7.143, "PBEsol": -8.03, "RPBE": -6.599}, {"member": "Ta(110)", "note": "Its own record lists a doubt.", "PBEsol": -8.283, "r²SCAN+rVV10": -7.547, "RPBE": -6.955}, {"member": "W(110)", "note": "Its own record lists a doubt.", "r²SCAN+rVV10": -7.551, "PBEsol": -8.361, "RPBE": -6.944}], "agreement": {"margin": 0.02, "all methods": {"on_each_member's_sign": {"agree": 6, "disagree": 0}, "on_each_pair's_order": {"agree": 11, "disagree": 1, "too_close_to_tell": 3}}, "RPBE against r²SCAN+rVV10": {"on_each_member's_sign": {"agree": 6, "disagree": 0}, "on_each_pair's_order": {"agree": 12, "disagree": 1, "too_close_to_tell": 2}, "mean_difference": 0.414, "mean_absolute_difference_as_percent_of_the_mean_size": 5.8, "mean_absolute_difference_in_changes_between_members_as_percent_of_their_mean_size": 58.4}, "PBEsol against r²SCAN+rVV10": {"on_each_member's_sign": {"agree": 5, "disagree": 0}, "on_each_pair's_order": {"agree": 7, "disagree": 1, "too_close_to_tell": 2}, "mean_difference": -0.911, "mean_absolute_difference_as_percent_of_the_mean_size": 12.6, "mean_absolute_difference_in_changes_between_members_as_percent_of_their_mean_size": 64.8}}}]}